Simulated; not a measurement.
{"series": "ZrO2 with 2n La on cation sites and n anion vacancies, in a cell of 32 formula units, with the dopants in quasi-random arrangement 2, stress-free", "what_changes": "the number n", "about": "These values are gathered from the members' own records, and the series may have further members that aren't given here. A pair of members is compared in the methods that have both. The methods disagree on it if two put it in opposite orders, each by more than any stated margin, and it's otherwise too close to tell if one is within that margin. Signs are counted likewise. A percentage is null where the mean size is within the margin. Agreement between methods doesn't show that they're right.", "quantities": [{"quantity": "the monoclinic (P2₁/c) phase's energy over the polar phase's, in meV per formula unit"}, {"quantity": "the tetragonal (P4₂/nmc) phase's energy over the polar phase's, in meV per formula unit"}, {"quantity": "the polar phase's gap, in eV", "methods_and_checks": ["DFT, from structures that the learned potential PET-MAD proposed. Each semilocal functional has its own relaxations, and any other method is a single point on those of r²SCAN+rVV10. The gap counts a defect's level. The nearest checks against measurements follow. The HSE06 gap, against a film of Hf0.5Zr0.5O2: 6% too high on 1 value (mark 10%). This met our marks."], "agreement": {"margin": 0.03, "all methods": {"on_each_pair's_order": {"agree": 3, "disagree": 0}}, "r²SCAN against r²SCAN+rVV10": {"on_each_pair's_order": {"agree": 3, "disagree": 0}, "mean_difference": 0.0233, "mean_absolute_difference_as_percent_of_the_mean_size": 0.6}, "PBEsol against r²SCAN+rVV10": {"on_each_pair's_order": {"agree": 3, "disagree": 0}, "mean_difference": -0.49, "mean_absolute_difference_as_percent_of_the_mean_size": 11.8}, "HSE06 against r²SCAN+rVV10": {"on_each_pair's_order": {"agree": 3, "disagree": 0}, "mean_difference": 1.11, "mean_absolute_difference_as_percent_of_the_mean_size": 26.8}}}, {"quantity": "the barrier to uniform reversal by the tetragonal structure, in meV per formula unit"}, {"quantity": "the barrier to uniform reversal across the cation planes, in meV per formula unit"}, {"quantity": "the barrier on the lowest free path found, in meV per formula unit"}, {"quantity": "the polarisation that reverses by the tetragonal structure, in μC/cm²", "methods_and_checks": ["DFT, from structures that the learned potential PET-MAD proposed. Each semilocal functional has its own relaxations, and any other method is a single point on those of r²SCAN+rVV10. The nearest checks against measurements follow, for r²SCAN+rVV10. The polarisation by the tetragonal route, against spontaneous ones inferred from Y-doped HfO2 films: 12% off on 3 values (mark 20%). This met our marks. That polarisation, against √3 times the remanent one of (111) HfO2 films with Ce, Y or Zr: 2.1 times as large on 5 values (mark 20%); the changes are 46% off; 2 of 2 go the right way. This missed our marks. A remanent value counts only the part of a film that is polar and switches."]}, {"quantity": "the polarisation that reverses across the cation planes, in μC/cm²", "methods_and_checks": ["DFT, from structures that the learned potential PET-MAD proposed. Each semilocal functional has its own relaxations, and any other method is a single point on those of r²SCAN+rVV10. The nearest checks against measurements follow, for r²SCAN+rVV10. The polarisation by the tetragonal route, against spontaneous ones inferred from Y-doped HfO2 films: 12% off on 3 values (mark 20%). This met our marks. That polarisation, against √3 times the remanent one of (111) HfO2 films with Ce, Y or Zr: 2.1 times as large on 5 values (mark 20%); the changes are 46% off; 2 of 2 go the right way. This missed our marks. A remanent value counts only the part of a film that is polar and switches."]}]}